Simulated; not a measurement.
{"formula": "Co5Ir", "space_group": "C2/m", "property": "surface energy and work function", "of": {"face": "(3 1 0)", "termination": "Co5Ir, with Co5Ir at 2.01 Å beneath it as cut"}, "method": {"name": "r²SCAN on a slab", "program": "dft", "known_error": "In our r²SCAN tests on four faces of Fe and Ni, work functions were 0.25 to 1.0 eV too low, and Fe's mean surface energy matched measurement; other magnets' are untested."}, "notes": ["The slab was started in the crystal's magnetic order, and no other was tried at the face.", "The surface stress is rough: in our test on one face of a metal, it went from 0.8 to 1.9 N/m with the mesh and the thickness.", "The moments are sizes, for each element's outermost atoms, however deep those lie. Each is within a sphere whose radius is about 0.4 of its atom's shortest bond, so a change in that bond at the face changes the value by that alone.", "The cut breaks 43.0 Co–Co (2.38 to 2.85 Å), 17.2 Co–Ir (2.53 to 2.78 Å) and 2.9 Ir–Ir (2.83 Å) bonds per nm², for the two new faces together.", "The slab is bare and stoichiometric. A learned potential (PET-OMat) chose its cut and starting positions, from which r²SCAN relaxed it. A reconstruction may have been missed, and no other thickness was tried.", "The values leave out spin–orbit coupling.", "The remaining notes are on the crystal's structure and ground state.", "r²SCAN puts the magnetic metals Cr, Fe and Co too low in energy beside many of their compounds, so one that has been made can seem unstable, most of all where that element is among its competing phases.", "The magnetic orders were compared without spin–orbit coupling, which is strong on Ir, and can change which is lowest.", "r²SCAN can give a metal moments that are too large, or that the real one lacks, and can choose the wrong order."], "structure": {"cell": {"a": 9.059, "b": 2.834, "c": 5.769, "beta": 108.41}, "sites": [["Co", "2a", 0, 0, 0], ["Co", "4i", 0.3236, 0, 0.6739], ["Co", "4i", 0.3316, 0, 0.1523], ["Ir", "2c", 0, 0, 0.5]], "relaxed_in": "r²SCAN", "starting_structure": "a calculated one from the Alexandria database", "slab": {"atoms": 42, "thickness_A": 14.1, "surface_cell": {"a": 5.77, "b": 6.21, "gamma": 76.7}}}, "values": {"surface_energy_J_per_m2": 2.45, "work_function_eV": 4.99, "tensile_surface_stress_averaged_over_directions_N_per_m": 2.5, "outer_atoms_move_out_from_slab_middle_A": {"Co": {"least": -0.11, "greatest": 0.05}, "Ir": -0.1}, "moment_within_spheres_of_topmost_atoms_μB": {"Co": 2.12, "Ir": 0.82}, "their_moment_within_spheres_in_the_crystal_μB": {"Co": 2.09, "Ir": 0.8}}, "ground_state": {"method": "r²SCAN", "program": "dft", "energy_above_hull_meV_per_atom": 10, "magnetic_order": "ferromagnetic"}, "notes_on_the_results": {"notes": ["The remaining notes are on the crystal's structure and ground state.", "The crystal's relaxation began in space group Cm with 6 atoms in the primitive cell, and ended within 0.03 Å of the higher symmetry of space group C2/m."]}, "run_times": {"this_property": ["The learned potential PET-OMat, first guess at the structure, which DFT may not use (6 atoms): 10 s on 4 vCPUs (AMD EPYC).", "The learned potential PET-OMat, screening and relaxations of candidate slabs, 3 runs (at most 96 atoms): from 42 s (1 face) to 2.8 min (14 faces) on 16 vCPUs (AMD EPYC), summing to 4.3 min.", "r²SCAN relaxation in a fixed cell, 4 runs (spin-polarised, cell with vacuum): from 2.4 min (36 atoms, 52 k-points, 6 steps) to 3.9 min (42 atoms, 42 k-points, 5 steps) on 16 vCPUs (AMD EPYC), summing to 12 min.", "r²SCAN single point, 8 runs (spin-polarised): from 42 s (12 atoms, 1,440 k-points) to 3.8 min (42 atoms, 90 k-points, cell with vacuum) on 16 vCPUs (AMD EPYC), summing to 15 min.", "Together these used 8.5 vCPU-hours.", "These runs were for 4 cuts of its faces together."]}}